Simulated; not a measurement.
{"formula": "Pd3Ge", "space_group": "Pm-3m", "property": "Bader charges", "method": {"name": "r²SCAN, with Bader's analysis of the density", "program": "our DFT code", "known_error": "In our tests on over 100 crystals, our DFT code's and VASP's mean charges of an element differed by 0.01 e in the median, and by about 0.3 e at most, in perchlorates, where our DFT code's match a calculation with all the electrons."}, "notes": ["A Bader charge is not an oxidation state: in a salt it's usually smaller, and in an alloy it also counts how the atoms share the space.", "Our own script averages the atoms' charges, and gives any maximum of the density on a bond between two like atoms of a non-metal or metalloid to those atoms.", "Electrons between the atoms, as in an electride, count as an atom's unless the density has a maximum there."], "caution": "The crystal's structure or ground state is in some doubt; see the notes after the results.", "values": {"mean_charges_e": {"Pd": -0.17, "Ge": 0.5}, "mean_basin_volumes_Å3": {"Pd": 15.2, "Ge": 13.5}}, "structure": {"cell": {"a": 3.895}, "sites": [["Pd", "3c", 0, 0.5, 0.5], ["Ge", "1a", 0, 0, 0]], "relaxed_in": "r²SCAN", "starting_structure": "a calculated one from the Alexandria database"}, "ground_state": {"method": "r²SCAN", "program": "our DFT code", "energy_above_hull_meV_per_atom": 90, "magnetic_order": "none"}, "notes_on_the_results": {"notes": ["The remaining notes are on the crystal's structure and ground state.", "The crystal lies 90 meV per atom above another structure of this formula, one built by analogy with a form of Pd₃Si, in space group Pnma."]}, "run_times": {"this_property": ["Our DFT code, r²SCAN single point with Bader charges (4 atoms, 3,456 k-points): 9 s on 4 vCPUs (AMD EPYC)."]}}